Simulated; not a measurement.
{"formula": "Sc6Ru5Al7", "space_group": "P6_3/mcm", "property": "electric field gradients and quadrupole couplings", "method": {"name": "r²SCAN", "program": "dft", "known_error": "In our tests on 74 crystals, none a known magnet or with a U, 83 quadrupole couplings lay typically 10% from the measured ones, but small ones can be far off, and in four salts with nearly degenerate d orbitals Fe's Mössbauer splittings were mostly 1.6 to 3 times too large."}, "notes": ["The gradients are for atoms at rest. Vzz is the tensor's principal value of largest size. A coupling is the size of eQVzz/h, for the isotope's tabulated quadrupole moment Q (Stone, IAEA, INDC(NDS)-0833, 2021). A site's number counts its element's sites in the structure's order."], "caution": "Some of these results are doubtful; see the notes after them.", "structure": {"cell": {"a": 9.212, "c": 8.201}, "sites": [["Sc", "12k", 0.3242, 0, 0.0523], ["Ru", "4d", "1/3", "2/3", 0], ["Ru", "6g", 0.8265, 0, 0.25], ["Al", "2b", 0, 0, 0], ["Al", "12j", 0.1727, 0.6814, 0.25]], "relaxed_in": "r²SCAN", "starting_structure": "a guess, made by putting other elements into another crystal's structure, and relaxing or resizing it with learned potentials"}, "values": {"sites": {"Sc": {"Vzz_1e21_V_per_m2": 1.67, "asymmetry": 0.15, "isotope": "45Sc", "quadrupole_coupling_size_MHz": 8.87, "highest_NQR_line_MHz": 1.9}, "Ru1": {"Vzz_1e21_V_per_m2": 1.28, "asymmetry": 0.0, "isotope": "101Ru", "quadrupole_coupling_size_MHz": 14.2, "highest_NQR_line_MHz": 4.27}, "Ru2": {"Vzz_1e21_V_per_m2": 8.04, "asymmetry": 0.38, "isotope": "101Ru", "quadrupole_coupling_size_MHz": 89.4, "highest_NQR_line_MHz": 26.1}, "Al1": {"Vzz_1e21_V_per_m2": -1.23, "asymmetry": 0.0, "Vzz_axis": "along c", "isotope": "27Al", "quadrupole_coupling_size_MHz": 4.36, "highest_NQR_line_MHz": 1.31}, "Al2": {"Vzz_1e21_V_per_m2": 3.07, "asymmetry": 0.12, "Vzz_axis": "at right angles to c", "isotope": "27Al", "quadrupole_coupling_size_MHz": 10.9, "highest_NQR_line_MHz": 3.26}}}, "ground_state": {"method": "r²SCAN", "program": "dft", "energy_above_hull_meV_per_atom": 0, "magnetic_order": "ferromagnetic", "kind_of_order_is_decided_in_this_method": false}, "notes_on_the_results": {"notes": ["The run for the nuclei lost most of the crystal's weak moments, so its values aren't those of the magnetic state.", "By Löwdin's projections, Al1's p orbital along the axis of Vzz holds 0.76 electrons, and the two across it 0.84 each on average; Al2's p orbital along the axis of Vzz holds 0.75 electrons, and the two across it 0.85 each on average. These counts move charge from anions to cations, so they compare only between sites with like neighbours, and to about 0.03 electron. In our tests an imbalance of under 0.2 electron followed the gradient poorly.", "At Sc, Ru1 and Ru2, a coarser mesh of k-points may change the gradient by up to a quarter, or by 0.04 × 10²¹ V/m² where it is small.", "The remaining notes are on the crystal's structure and ground state.", "The magnetic order is undecided, since the lowest states are too close to rank with confidence. DFT often gives a metal weak moments that the real one lacks, so this one's may not be real."]}, "run_times": {"this_property": ["r²SCAN single point with electric field gradients, 2 runs (36 atoms, spin-polarised): 81 s (5×5×5 k-mesh) and 2.6 min (252 k-points) on 16 vCPUs (Intel Xeon).", "r²SCAN single point (36 atoms, 6×6×6 k-mesh, spin-polarised): 3.9 min on 16 vCPUs (Intel Xeon).", "Together these used 2.1 vCPU-hours."]}}